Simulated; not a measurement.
{"formula": "Sr2CuFeO3S", "space_group": "P4/nmm", "property": "refractive index and optical absorption", "method": {"name": "r²SCAN by independent particles, moved to HSE06's gap, without excitons, local fields, phonons or spin–orbit coupling", "program": "dft", "known_error": "We have no test on magnets, and in our tests on 54 other crystals with direct gaps over 1.2 eV, it missed the refractive index measured below the gap by 3% on average."}, "notes": ["The onsets share the error of HSE06's gap. In our tests on 44 magnetic insulators of 3d metals, HSE06 missed the measured gap, mostly an edge of absorption, by 0.7 eV on average, and was usually too wide.", "The remaining notes are on the crystal's structure and ground state.", "r²SCAN can choose the wrong magnetic order, or give one to a crystal that really has none."], "caution": "Some of these results are doubtful; see the notes after them.", "values": {"refractive_index_at_long_wavelengths": 2.23, "electronic_permittivity": 4.98, "refractive_index_at_589_nm": 2.34, "refractive_index_at_589_nm_by_polarisation": {"across c": 2.38, "along c": 2.26}, "birefringence_at_long_wavelengths": 0.088, "birefringence_at_589_nm": 0.119, "abbe_number": null, "onset_of_direct_absorption_at_1_per_μm_eV": 3.09, "onset_above_band_gap_eV": 0.64, "onset_of_direct_absorption_at_10_per_μm_eV": 3.66, "direct_absorption_at_589_nm_per_μm": 0, "efficiency_of_an_ideal_solar_cell_0.5_μm_thick_by_direct_absorption_percent": 6.2}, "structure": {"origin_choice": 2, "cell": {"a": 3.883, "c": 15.687}, "sites": [["Sr", "2c", 0.25, 0.25, 0.1841], ["Sr", "2c", 0.25, 0.25, 0.4117], ["Cu", "2a", 0.75, 0.25, 0], ["Fe", "2c", 0.25, 0.25, 0.6898], ["O", "2c", 0.25, 0.25, 0.5688], ["O", "4f", 0.75, 0.25, 0.2883], ["S", "2c", 0.25, 0.25, 0.9102]], "relaxed_in": "r²SCAN", "starting_structure": "a calculated one from the Materials Project"}, "ground_state": {"method": "r²SCAN", "program": "dft", "energy_above_hull_meV_per_atom": 0, "magnetic_order": "antiferromagnetic"}, "notes_on_the_results": {"notes": ["Every transition is moved up by 1.46 eV, which makes the least direct gap 2.45 eV, as in HSE06. That is also its band gap.", "The transition across r²SCAN's least direct gap is forbidden or nearly so: its Kane energy 2|p|²/m is under 0.01 eV. The first transition at that point whose mean Kane energy is 1 eV or more lies 1.32 eV higher.", "Direct absorption that is under 1 per μm, but can still matter in a thick piece, begins at the least direct gap of 2.45 eV.", "The polarisations' onsets lie close together: their spread, from where one reaches 1 per μm to where all do, is 0.03 eV.", "Up to 9 eV, the mean ε₂, smoothed, has peaks of 4.2 at 3.9 eV, 7.0 at 5.4 eV and 5.1 at 7.1 eV.", "The mean index rises by 0.1049 from 656 to 486 nm, for an Abbe number of 12.8, which doesn't count, since the crystal absorbs at or near those wavelengths.", "Sunlight (AM1.5G) offers 6.8 mA/cm² above the band gap of 2.45 eV, of which a film 500 nm thick on a mirror, with no reflection at its front, absorbs 3.2. With only the radiative loss of a perfect absorber with that gap, a film's efficiency would be 6.2%. That is as uncertain as the absorption near the edge.", "The shift exceeds the gap that it corrects, so the strength of the absorption near the edge is uncertain. Where that absorption is strong, the index is uncertain too, even at long wavelengths. In a magnet one shift for all transitions is crude, and those within an ion's own shell, which colour many such crystals, are missing.", "The order of its spins splits polarisations that the given structure makes alike, so the spread of the onsets is unsure, and the birefringence may owe something to that order.", "The remaining notes are on the crystal's structure and ground state.", "Without a U, the gap in r²SCAN of a compound with moments on an open d shell can be several times too narrow."]}, "run_times": {"this_property": ["HSE06 single point with band energies (32 atoms, 18 k-points, bands at 3 k-points, spin-polarised): 11 min on 16 vCPUs (Intel Xeon).", "r²SCAN single point with independent-particle optics, 2 runs (32 atoms, 100 k-points, spin-polarised): 1.7 min (1 k-point for the optics, 102 empty bands) and 30 min (160 empty bands) on 16 vCPUs (Intel Xeon).", "Together these used 11 vCPU-hours."]}}